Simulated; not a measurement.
{"formula": "Sc4Hf", "space_group": "Cmmm", "property": "magnetic ground state among collinear orders", "method": {"name": "r²SCAN", "program": "dft", "known_error": "On metals with no moment on V to Ni or in an f shell in our tests, it told rightly whether a magnet has a net moment or is an antiferromagnet in 4 of 7, gave moments to 7 of 18 that have no magnetic order, and made weak magnets' moments several times too large. Its competing phases and elements may have used any of our builds. Put on one zero, their energies agreed within 0.13 meV per atom in nine of ten, but about one magnetic run in fifty ended in another state."}, "notes": ["The moments are spins alone, and a site's is that within a sphere whose radius is about 0.4 of its atom's shortest bond.", "A label such as Sc1 counts that element's sites, in the structure's order.", "The values with spin–orbit coupling rest on a further run, with no atom moved and the spins started along c. All the others leave it out.", "The polarisation is averaged over about 0.1 eV.", "r²SCAN can give a metal moments that are too large, or that the real one lacks, and can choose the wrong order."], "caution": "Some of these results are doubtful; see the notes after them.", "structure": {"cell": {"a": 4.947, "b": 15.255, "c": 3.183}, "sites": [["Sc", "4i", 0, 0.1987, 0], ["Sc", "4j", 0, 0.3963, 0.5], ["Hf", "2a", 0, 0, 0]], "relaxed_in": "r²SCAN", "starting_structure": "a calculated one from the Alexandria database"}, "values": {"magnetic_order": "ferromagnetic", "kind_of_order_is_decided_in_this_method": true, "net_moment_μB_per_formula_unit": 0.28, "magnetisation_T": 0.027, "site_moments_μB": {"Sc1": [0.17, -0.17], "Hf": [0.53, -0.21]}, "spin_polarisation_at_fermi_level_percent": 3, "with_spin_orbit": {"sizes_of_spin_moments_μB": {"Sc": {"from": 0.01, "to": 0.16}, "Hf": {"from": 0.26, "to": 0.46}}, "net_spin_moment_μB_per_formula_unit": 0.15}, "without_it_on_the_same_k_points": {"sizes_of_spin_moments_μB": {"Sc": {"from": 0.01, "to": 0.16}, "Hf": {"from": 0.3, "to": 0.47}}, "net_spin_moment_μB_per_formula_unit": 0.12}, "list_of_orders": [{"order": "the ground state's order (spins opposed in all of the Hf–Hf pairs at 3.19 Å, all at 4.91 Å and half at 8.04 Å)", "energy_meV_per_magnetic_atom": -37}, {"order": "parallel spins (0.2 μB on Hf)", "energy_meV_per_magnetic_atom": 0}, {"order": "spins opposed in none of the Hf–Hf pairs at 3.19 Å, none at 4.91 Å and all at 8.04 Å (0.2 μB on Hf)", "energy_meV_per_magnetic_atom": 1.9}, {"order": "spins opposed in none of the Hf–Hf pairs at 3.19 Å, all at 4.91 Å and half at 8.04 Å (0.2 μB on Hf)", "energy_meV_per_magnetic_atom": 7.8}]}, "ground_state": {"method": "r²SCAN", "program": "dft", "energy_above_hull_meV_per_atom": 110}, "notes_on_the_results": {"notes": ["By their coarse meshes of k-points, the list's energies can be several meV off.", "This is the lowest state found from eight collinear starts. The list's distances and energies, per magnetic atom, are from rougher runs with fewer k-points, on the structure relaxed from parallel spins. With the two compared states relaxed and with the full k-points, none of them lies lower. The list leaves out the state without moments, which lies at +16.9. The atoms that count as magnetic here are half of the Hf.", "In its magnetic order, a distortion shifts atoms by up to 0.01 Å, which is averaged out in the structure that is given.", "The list's differences are far larger than the final runs', so its states probably have other fillings of the orbitals, and those differences aren't couplings of the spins.", "Its states at the Fermi level have no value with spin–orbit coupling, since the ground state and the further runs with it and without it don't all have the same net moment, which may or may not be the coupling's doing."]}}